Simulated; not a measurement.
{"formula": "Ba2UO4", "space_group": "Pbam", "property": "refractive index and optical absorption", "method": {"name": "r²SCAN+U by independent particles, moved to HSE06's gap, without excitons, local fields, phonons or spin–orbit coupling", "program": "dft", "known_error": "We have no test on magnets, and in our tests on 54 other crystals with direct gaps over 1.2 eV, it missed the refractive index measured below the gap by 3% on average."}, "notes": ["Spin–orbit coupling, which is left out, splits a partly filled f shell, and may change the gap and this spectrum markedly.", "The onsets share the error of HSE06's gap. We have no test on such magnets, and in our tests on four magnetic dioxides of actinides HSE06 missed the measured gap by 0.3 eV on average.", "The remaining notes are on the crystal's structure and ground state.", "The ground state's moments on uranium are the spins alone, without the orbital moments that spin–orbit coupling brings. The real moments on uranium, and their order, may be quite different, or they may vanish.", "In our tests on UO₂, CeO₂ and CeF₃, the gap in r²SCAN+U was about 1 to 3 eV too narrow (against the measured gaps in Chen and Kaltsoyannis, J. Phys. Chem. C 126, 11426, 2022; Lukens et al., Chemical Science, 2023; and Itoh et al., Journal of Luminescence, 2009).", "With spin–orbit coupling a gap in r²SCAN+U is usually too narrow, so it needn't be nearer the real one than the gap without.", "r²SCAN+U can choose the wrong magnetic order, or give one to a crystal that really has none."], "caution": "Some of these results are doubtful; see the notes after them.", "structure": {"cell": {"a": 6.465, "b": 10.878, "c": 3.713}, "sites": [["Ba", "4g", 0.0598, 0.3228, 0], ["U", "2b", 0, 0, 0.5], ["O", "4g", 0.2122, 0.0465, 0], ["O", "4h", 0.1358, 0.817, 0.5]], "relaxed_in": "r²SCAN+U (U = 1 eV on uranium)", "starting_structure": "a calculated one, made by putting other elements into a structure from the Materials Project or the Crystallography Open Database and relaxing it with the learned potential PET-OMat"}, "values": {"refractive_index_at_long_wavelengths": 2.04, "electronic_permittivity": 4.15, "refractive_index_at_589_nm": 2.13, "refractive_index_at_589_nm_by_polarisation": {"along a": 2.17, "along b": 2.04, "along c": 2.17}, "birefringence_at_long_wavelengths": 0.101, "birefringence_at_589_nm": 0.134, "abbe_number": null, "onset_of_direct_absorption_at_1_per_μm_eV": 1.87, "onset_above_band_gap_eV": 0.15, "onset_of_direct_absorption_at_10_per_μm_eV": 3.09, "direct_absorption_at_589_nm_per_μm": 1.9, "efficiency_of_an_ideal_solar_cell_0.5_μm_thick_by_direct_absorption_percent": 21.4}, "ground_state": {"method": "r²SCAN+U", "program": "dft", "energy_above_hull_meV_per_atom": 0, "magnetic_order": "antiferromagnetic", "kind_of_order_is_decided_in_this_method": false}, "notes_on_the_results": {"notes": ["Every transition is moved up by 0.93 eV, which makes the least direct gap 1.80 eV, as in HSE06. The band gap in HSE06 is 1.71 eV, and without phonons nothing is absorbed between the two.", "The transition across r²SCAN+U's least direct gap is weak: its Kane energy 2|p|²/m is 0.14 eV, as a mean over polarisations (0.00 along a, 0.00 along b and 0.42 along c). That is summed over the 2 transitions within about 0.03 eV of the lowest. No transition at that point up to 3.0 eV higher has a mean Kane energy of 1 eV.", "Some polarisation reaches 1 per μm at 1.83 eV, and at 2.73 eV all of them do, a spread of 0.90 eV. By axis, it is first reached at 2.34 eV along a, 2.73 eV along b and 1.83 eV along c.", "Up to 9 eV, the mean ε₂, smoothed by 0.1 eV, has peaks of 1.1 at 3.1 eV and 0.79 at 3.5 eV.", "Light of 589 nm lies above the direct gap, so the index there is the real part of a complex one, which we haven't tested and which can change fast with the wavelength. The mean index rises by 0.0164 from 656 to 486 nm, for an Abbe number of 68.5, which doesn't count, since the crystal absorbs at or near those wavelengths.", "Sunlight (AM1.5G) offers 22.1 mA/cm² above the band gap of 1.71 eV, of which a film 500 nm thick on a mirror, with no reflection at its front, absorbs 16.5 by direct transitions. With only the radiative loss of a perfect absorber with that gap, a film's efficiency would be 21.4%. That is as uncertain as the absorption near the edge.", "The shift exceeds the gap that it corrects, so the strength of the absorption near the edge is uncertain. Where that absorption is strong, the index is uncertain too, even at long wavelengths. In a magnet one shift for all transitions is crude, and those within an ion's own shell, which colour many such crystals, are missing. With uranium, spin–orbit coupling could lower the edge by anything from almost nothing to about 1.2 eV, and no value from this spectrum is corrected for that. If p, d or f levels of uranium form a band edge, spin–orbit coupling mixes them, which can brighten a weak or forbidden transition, though not one that parity forbids, and can shrink the spread between polarisations. r²SCAN+U misplaces the f levels of uranium, so the transitions from or to them are unreliable.", "The remaining notes are on the crystal's structure and ground state.", "The magnetic order is undecided, since the lowest states are too close to rank with confidence.", "The gap depends on the order: in r²SCAN+U and on the same k-points, another state, with a net moment of 2.0 μB per formula unit, has a gap that is 0.07 eV narrower."]}, "run_times": {"this_property": ["HSE06 single point with band energies, 2 runs (28 atoms, 12 k-points, bands at 4 k-points, spin-polarised): 15 to 21 min each on 16 vCPUs (Intel Xeon).", "PBEsol+U single point, 2 runs (28 atoms, 6 k-points, spin-polarised): 28 s to 1.8 min each on 4 vCPUs (Intel Xeon).", "PBEsol+U search for the lowest filling of the orbitals (28 atoms, 6 k-points, spin-polarised, light settings): 2.7 min on 4 vCPUs (Intel Xeon).", "r²SCAN+U single point with independent-particle optics, 2 runs (28 atoms, 84 k-points, spin-polarised): 2.8 min (1 k-point for the optics, 127 empty bands) and 40 min (190 empty bands, k·p interpolation between the k-points) on 16 vCPUs.", "Together these used 21 vCPU-hours."]}}